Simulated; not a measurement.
{"formula": "SnI2O6F2", "space_group": "P2_1", "property": "spin–orbit splittings at the band edges", "method": {"name": "r²SCAN with spin–orbit coupling", "program": "dft", "known_error": "In our tests on 11 semiconductors with no atom heavier than tellurium, r²SCAN's split-off energies were typically 5% under the measured ones (in Carrier and Wei, arXiv:cond-mat/0403409), while its gaps are usually too narrow, and its spin splittings have had only one test against measurement (Sakano et al., arXiv:1205.3005)."}, "notes": ["The bands, and so the gap, were made self-consistent with spin–orbit coupling, with no atom moved.", "Coordinates of k are in the reciprocal axes of the conventional cell.", "The remaining notes are on the crystal's structure and ground state.", "The gap in r²SCAN+rVV10 is typically 20 to 30% too narrow, by our tests."], "structure": {"cell": {"a": 5.421, "b": 9.868, "c": 6.157, "beta": 104.79}, "sites": [["Sn", "2a", 0.1947, 0, 0.289], ["I", "2a", 0.1966, 0.3885, 0.358], ["I", "2a", 0.4115, 0.619, 0.0592], ["O", "2a", 0.0512, 0.8741, 0.4869], ["O", "2a", 0.1393, 0.5667, 0.2856], ["O", "2a", 0.1402, 0.607, 0.8092], ["O", "2a", 0.3463, 0.1349, 0.1058], ["O", "2a", 0.4628, 0.4025, 0.6116], ["O", "2a", 0.4769, 0.4412, 0.1241], ["F", "2a", 0.0978, 0.8634, 0.0479], ["F", "2a", 0.2931, 0.1363, 0.5338]], "relaxed_in": "r²SCAN+rVV10", "starting_structure": "a measured one from the Crystallography Open Database"}, "values": {"r²SCAN_gap_without_the_coupling_eV": 4.03, "r²SCAN_gap_with_the_coupling_eV": 3.98, "valence_top_at": "near k = (0.31, 0.03, −0.28)", "conduction_bottom_at": "near k = (0, 0.08, 0.5)", "valence_spin_splitting_meV": 0, "conduction_spin_splitting_meV": 7, "conduction_spin_splitting_coefficient_α_eV_Å": 0.16}, "measured": ["Measured: band gap 4.08 eV."], "ground_state": {"method": "r²SCAN+rVV10", "program": "dft", "energy_above_hull_meV_per_atom": 0, "magnetic_order": "none"}, "notes_on_the_results": {"notes": ["Without the coupling, neither edge is a threefold level that lies clear of the other bands, so no split-off energy is given.", "Spins at the valence edge: the band's two branches lie within 1 meV of each other. The edge is a valley away from the k-points at which time reversal makes them meet, so it has no linear coefficient.", "Spins at the conduction edge: the band's two branches lie 7.0 meV apart. The edge lies 0.053 Å⁻¹ from the zone-boundary point k = (0, 0, 0.5), where time reversal makes them meet, and 1.8 meV lower than the band there. Near that point they part by 2αk, with a linear coefficient α of 0.16 eV Å roughly along [3 0 1], 0.07 along [0 1 0], and next to nothing at right angles to both. The edge's offset is partly in a direction with less splitting, and parts the levels only as 0.021 Å⁻¹ would at the largest α. The spins mix Rashba's pattern with Dresselhaus's. Their component along any one axis makes up at most 85% of their squared length, with each direction of k weighted by its splitting squared. Rashba's pattern makes up 17% of the spins' squared length, with the same weights."]}, "run_times": {"this_property": ["r²SCAN single point (22 atoms, 32 k-points): 18 s on 4 vCPUs (AMD EPYC).", "r²SCAN single point (22 atoms, 126 k-points): 17 s on 16 vCPUs (AMD EPYC).", "r²SCAN single point with band energies, 2 runs (22 atoms, 32 k-points): 10 s (bands at 35 k-points) and 24 s (bands at 96 k-points) on 16 vCPUs (AMD EPYC).", "r²SCAN+SOC single point with band energies (22 atoms, 32 k-points, with a search for the band edges over many further k-points): 2.3 min on 16 vCPUs (AMD EPYC).", "Together these used 51 vCPU-minutes."]}}